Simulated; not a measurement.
{"formula": "Sr2CoTeO6", "space_group": "P-1", "property": "altermagnetism and spin splitting", "method": {"name": "r²SCAN+U (U = 2.3 eV on Co)", "program": "dft", "known_error": "Its classing of a given order agreed with a second analysis for all 137 antiferromagnets in our tests, so it is as sure as the calculated order and structure."}, "notes": ["The values leave out spin–orbit coupling.", "The remaining notes are on the crystal's structure and ground state.", "In our tests on oxides, the gap in r²SCAN with a U missed measured ones by 0.5 eV on average, and was about as often too wide as too narrow.", "r²SCAN+U can choose the wrong magnetic order, or give one to a crystal that really has none.", "With a U, an order of the d orbitals can distort a crystal far more than it really does."], "structure": {"cell": {"a": 5.603, "b": 5.613, "c": 5.614, "alpha": 60.35, "beta": 60.73, "gamma": 60.29}, "sites": [["Sr", "2i", 0.2481, 0.2507, 0.2528], ["Co", "1a", 0, 0, 0], ["Te", "1h", 0.5, 0.5, 0.5], ["O", "2i", 0.2196, 0.3017, 0.7203], ["O", "2i", 0.2454, 0.7829, 0.6956], ["O", "2i", 0.3176, 0.7368, 0.2037]], "relaxed_in": "r²SCAN+U (U = 2.3 eV on Co)", "starting_structure": "a calculated one from the Alexandria database"}, "values": {"is_altermagnet": false, "largest_spin_moment_within_a_sphere_μB": 2.61}, "measured": ["Measured on Sr2CoTeO6 (P21/c): ordered moment 2.15 μB (for Co, 2.9 K, neutron powder diffraction)."], "ground_state": {"method": "r²SCAN+U", "program": "dft", "energy_above_hull_meV_per_atom": 0, "magnetic_order": "antiferromagnetic"}, "notes_on_the_results": {"notes": ["In the calculated order, spins are opposed in 2/3 of the Co–Co pairs at 5.61 Å and in half at 5.64 Å. The real crystal's pattern can be another.", "It isn't an altermagnet, since a translation takes one spin's atoms to the other's, which makes the two spins' bands the same at every k-point. None of the orders that were searched is one.", "The remaining notes are on the crystal's structure and ground state.", "The crystal's relaxation began in space group C2/m with 10 atoms in the primitive cell, and didn't keep that symmetry."]}}